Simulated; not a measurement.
{"formula": "La3ZnGaSe7", "space_group": "P6_3", "property": "point defect", "of": {"defect": "Zn vacancy"}, "method": {"name": "DD-RSH-CAM supercell at one k-point, with the atoms held where r²SCAN+rVV10 left them after a search in PBEsol, and corrected for its size", "program": "VASP 6.6.1, with our DFT code for the band gap and the permittivities, and pydefect 0.10.1 for the correction"}, "notes": ["Charges from +2 to −2 were calculated, in a supercell of 48 atoms whose images lie 10.6 Å apart. There, at one mean-value k-point, away from Γ, VASP relaxed 27 defect structures with PBEsol, and then, with r²SCAN+rVV10, the best at each charge that the defect held. A relaxation stops, often at its first step in the second functional, once it is predicted to gain under 4 meV more in the first or 8 meV in the second, and that gain is counted. One that runs out of steps may have up to 50 meV left. The size correction (after Kumagai and Oba) uses a static permittivity of 15.5 to 16.6 by axis.", "The remaining notes are on the crystal's structure and ground state.", "The gap in r²SCAN+rVV10 is typically 20 to 30% too narrow, by our tests."], "caution": "Some of these results are doubtful; see the notes after them.", "values": {"host_band_gap_eV": 2.69, "stable_charges": [2, 1, 0, -2], "transition_levels": [{"charges": "+2/+1", "above_valence_band_eV": 0.32, "below_conduction_band_eV": 2.37}, {"charges": "+1/0", "above_valence_band_eV": 0.34, "below_conduction_band_eV": 2.35}, {"charges": "0/-2", "above_valence_band_eV": 0.63, "below_conduction_band_eV": 2.06}]}, "structure": {"cell": {"a": 10.616, "c": 6.366}, "sites": [["La", "6c", 0.1458, 0.3744, 0], ["Zn", "2a", 0, 0, 0.4359], ["Ga", "2b", "1/3", "2/3", 0.5872], ["Se", "2b", "1/3", "2/3", 0.2146], ["Se", "6c", 0.0934, 0.5736, 0.7328], ["Se", "6c", 0.1007, 0.2547, 0.4677]], "relaxed_in": "r²SCAN+rVV10", "starting_structure": "a guess, made by putting other elements into another crystal's structure, and relaxing or resizing it with learned potentials"}, "ground_state": {"method": "r²SCAN+rVV10", "program": "our DFT code", "energy_above_hull_meV_per_atom": 0, "magnetic_order": "none"}, "notes_on_the_results": {"notes": ["VASP then ran DD-RSH-CAM on six of the defect's structures and on the perfect cell, with the atoms held. Those are the states that were stable in r²SCAN or might become so, and the hybrid hasn't tested any other charge. The valence-band top is the perfect cell's highest level, moved by r²SCAN's step from its k-point to the true top, and the gap of 2.7 eV is DD-RSH-CAM's by our DFT code. DD-RSH-CAM's share of exact exchange falls from 100% at short range to 13% at long range, which is the inverse of the crystal's electronic permittivity, and is half way between at 0.4 Å.", "As the Fermi level rises through the gap, the defect's charge goes from +2 to +1, then 0, then −2. (+2/+1) lies 0.32 eV above the valence-band top and 2.37 eV below the conduction-band bottom. (+1/0) lies 0.34 eV above the valence-band top and 2.35 eV below the conduction-band bottom. (0/−2) lies 0.63 eV above the valence-band top and 2.06 eV below the conduction-band bottom. It takes more than one electron at once (negative U), and there the charge −1 lies 0.11 eV higher.", "Counting from the valence-band top, the study from r²SCAN+rVV10's energies, in HSE06's gap of 2.5 eV, has (+2/+1) at 0.09 eV; (+1/0) at 0.22 eV; (0/−1) unsettled at 0.26 eV; (−1/−2) at 0.54 eV. That puts (+2/+1) 2.37 eV, (+1/0) 2.24 eV and (−1/−2) 1.91 eV below HSE06's conduction-band bottom. That study's energy at a charge of −1 isn't plain r²SCAN's, whose self-interaction tends to spread a carrier. The trapped hole's energy is taken from its orbital, as calculated in the same structure without that carrier.", "At a charge of −2, one Zn atom nearby moves 1.8 Å, to lie between two empty sites, and then has 6 Se at 2.67 to 2.78 Å. At a charge of 0, one Se atom nearby moves 1.6 Å towards the site, and then has 1 Se at 2.41 Å and 1 Zn at 2.60 Å. At a charge of +1, with one unpaired electron and 81% of the atoms' spin on three Se, one Se atom nearby moves 2.5 Å, into the empty site, and then has 2 Se at 2.56 Å and 2 Zn at 2.61 to 2.75 Å. At a charge of +2, one Se atom nearby moves 2.3 Å, into the empty site, and then has 2 Se at 2.44 Å and 2 Zn at 2.77 to 2.83 Å.", "With self-interaction taken out, the study in r²SCAN traps a hole 0.54 eV from the valence-band top, at a charge of −1. Methods can differ by half an eV or more on such a carrier, even on one structure.", "At a charge of 0 or above, the vacancy's holes can bond the anions around it in many ways. So further starting structures brought those anions together, or moved one towards the empty site. The most promising new structures, if any, were also relaxed in r²SCAN+rVV10, and count where it finds them clearly lower. A still lower one isn't ruled out. Much of the conduction-band bottom lies on La, whose 4f levels r²SCAN+rVV10 misplaces, so the defect's levels are less sure than usual.", "At a charge of +1 and +2 it has in effect become Se on Zn's site beside a vacancy of Se. No barrier to that change was calculated, so a plain vacancy may persist, with other levels. Only the nearest neighbours are listed, so longer bonds may be left out.", "The charge +1 is stable by only 0.01 eV, which is within this method's error, so it may not be stable at all."], "on_the_method": {"known_error": "This sort of defect wasn't checked systematically, but donors' levels deeper than 0.1 eV were 0.4 eV from measured ones on average, and anion vacancies' 0.2 eV."}}, "run_times": {"this_property": ["Our DFT code, r²SCAN DFPT permittivity and Born charges with their ground state (24 atoms, 45 k-points, further k-points of its own for the field's response): 2.9 min on 16 vCPUs (Intel Xeon).", "Our DFT code, RPA@r²SCAN dielectric matrix at one q-point with its ground state (24 atoms, 2 k-points, 2,592 empty bands, 100 eV screening cutoff): 2.5 min on 16 vCPUs (Intel Xeon).", "Our DFT code, DD-RSH-CAM single point (24 atoms, 36 k-points): 7.3 min on 32 vCPUs (Intel Xeon).", "Our DFT code, DD-RSH-CAM's screened stand-in single point with band energies (24 atoms, 36 k-points, bands at 3 k-points): 7.6 min on 32 vCPUs (Intel Xeon).", "Our DFT code, r²SCAN single point (24 atoms, 36 k-points): 31 s on 4 vCPUs (AMD EPYC).", "Our DFT code, r²SCAN single point (24 atoms, 96 k-points): 16 s on 16 vCPUs (AMD EPYC).", "Our DFT code, r²SCAN single point with band energies, 2 runs (24 atoms, 36 k-points): 29 s (bands at 37 k-points) and 53 s (bands at 55 k-points) on 16 vCPUs (AMD EPYC).", "Our DFT code, r²SCAN single point with band energies, 2 runs (24 atoms): 40 s (36 k-points, bands at 6 k-points) and 63 s (45 k-points, bands at 4 k-points) on 4 vCPUs.", "Our DFT code, HSE06 single point with band energies (24 atoms, 36 k-points, bands at 3 k-points): 8.3 min on 32 vCPUs (Intel Xeon).", "Our DFT code, r²SCAN DFPT Γ-point phonons, permittivity and Born charges with their ground state (24 atoms, 45 k-points, further k-points of its own for the field's response): 7.8 min on 16 vCPUs (Intel Xeon).", "pydefect, finite-size charge corrections, 36 runs: 2 to 5 s each on 4 vCPUs, summing to 93 s.", "Its runs, timed or not, include those on the perfect crystal, and the semilocal search for the defect's structures."]}}